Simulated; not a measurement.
{"formula": "Ca2Cu4SnSb3", "space_group": "P-4m2", "property": "Mössbauer parameters", "of": {"nucleus": "119Sn"}, "method": {"name": "r²SCAN", "program": "dft", "known_error": "In our tests its isomer shifts missed 27 measured ones by 0.12 mm/s on average, and its splittings were typically a quarter off, and too large for tin(II)."}, "notes": ["The parameters are for atoms at rest. Velocities are for the γ ray of 23.87 keV. The splitting has the sign of eQVzz, for the excited level's tabulated quadrupole moment Q of −132 mb (Stone, IAEA, INDC(NDS)-0833, 2021).", "The isomer shift is against CaSnO₃ or SnO₂, from the density at the nucleus by a straight line that is fitted to the measured shifts of 27 sites. How well it ranks similar crystals hasn't been tested.", "Spin–orbit coupling is left out, which can move the gradients at and beside Sn and Sb. In our tests it moved some heavy elements' by next to nothing, and Bi's in Bi₂Se₃ by over half."], "values": {"sites": {"Sn": {"isomer_shift_mm_per_s": 2.24, "quadrupole_splitting_mm_per_s": 1.79, "Vzz_1e21_V_per_m2": -21.6, "asymmetry": 0, "Vzz_axis": "along c"}}}, "structure": {"cell": {"a": 4.385, "c": 11.049}, "sites": [["Ca", "2g", 0, 0.5, 0.2333], ["Cu", "1a", 0, 0, 0], ["Cu", "1b", 0.5, 0.5, 0], ["Cu", "2g", 0, 0.5, 0.6394], ["Sn", "1c", 0.5, 0.5, 0.5], ["Sb", "1d", 0, 0, 0.5], ["Sb", "2g", 0, 0.5, 0.8671]], "relaxed_in": "r²SCAN", "starting_structure": "a guess, made by putting other elements into a known structure and scaling its cell"}, "ground_state": {"method": "r²SCAN", "program": "dft", "energy_above_hull_meV_per_atom": 47, "magnetic_order": "none"}, "notes_on_the_results": {"notes": ["By Löwdin's projections, Sn's valence shell holds 1.59 s and 2.99 p electrons, of which the p orbital along the axis of Vzz holds 1.28 electrons, and the two across it 0.85 each on average. These counts move charge from anions to cations, so they compare only between sites with like neighbours, and to about 0.03 electron. In our tests such counts followed large changes of a gradient, but not always those of about 10%. In a few test crystals an s electron was worth about +3.6 mm/s of shift, and a p electron −0.4."]}, "run_times": {"this_property": ["r²SCAN single point with electric field gradients (10 atoms, 1,960 k-points): 70 s on 16 vCPUs (Intel Xeon).", "r²SCAN single point with electric field gradients (10 atoms, 800 k-points): 1.8 min on 4 vCPUs (Intel Xeon).", "r²SCAN single point (10 atoms, 384 k-points): 59 s on 4 vCPUs (Intel Xeon).", "Together these used 30 vCPU-minutes."]}}